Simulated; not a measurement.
{"formula": "C11H13N3O9Zn", "space_group": "P-1", "property": "spin–orbit splittings at the band edges", "method": {"name": "r²SCAN with spin–orbit coupling", "program": "dft", "known_error": "In our tests on 11 semiconductors with no atom heavier than tellurium, r²SCAN's split-off energies were typically 5% under the measured ones (in Carrier and Wei, arXiv:cond-mat/0403409), while its gaps are usually too narrow, and its spin splittings have had only one test against measurement (Sakano et al., arXiv:1205.3005)."}, "notes": ["The bands, and so the gap, were made self-consistent with spin–orbit coupling, with no atom moved.", "The crystal has an inversion, which with time reversal keeps every level twofold, so no band's spins are split.", "Coordinates of k are in the reciprocal axes of the conventional cell.", "The remaining notes are on the crystal's structure and ground state.", "The gap in r²SCAN+rVV10 is typically 20 to 30% too narrow, by our tests."], "values": {"r²SCAN_gap_without_the_coupling_eV": 3.68, "r²SCAN_gap_with_the_coupling_eV": 3.68, "valence_top_at": "zone-boundary point k = (0.5, 0, 0.5)", "conduction_bottom_at": "zone-boundary point k = (0, 0, 0.5)", "valence_spin_splitting_meV": 0, "valence_spin_splitting_coefficient_α_eV_Å": 0, "conduction_spin_splitting_meV": 0, "conduction_spin_splitting_coefficient_α_eV_Å": 0}, "structure": {"cell": {"a": 7.397, "b": 9.653, "c": 10.677, "alpha": 83, "beta": 74.62, "gamma": 71.84}, "sites": [["N", "2i", 0.0704, 0.416, 0.3218], ["N", "2i", 0.1715, 0.351, 0.4123], ["N", "2i", 0.3787, 0.422, 0.2541], ["H", "2i", 0.1205, 0.836, 0.4829], ["H", "2i", 0.1114, 0.9886, 0.1989], ["H", "2i", 0.1031, 0.2987, 0.4923], ["H", "2i", 0.1023, 0.0357, 0.5848], ["H", "2i", 0.1141, 0.2629, 0.8521], ["H", "2i", 0.1645, 0.7778, 0.3447], ["H", "2i", 0.1668, 0.5154, 0.1391], ["H", "2i", 0.1756, 0.5251, 0.6832], ["H", "2i", 0.1915, 0.8844, 0.6553], ["H", "2i", 0.3314, 0.3693, 0.6784], ["H", "2i", 0.3621, 0.9794, 0.446], ["H", "2i", 0.4665, 0.3084, 0.4249], ["H", "2i", 0.4716, 0.1634, 0.1548], ["Zn", "2i", 0.3909, 0.5152, 0.8461], ["C", "2i", 0.0843, 0.7505, 0.8963], ["C", "2i", 0.0925, 0.1378, 0.0332], ["C", "2i", 0.1715, 0.0067, 0.0963], ["C", "2i", 0.1741, 0.161, 0.9018], ["C", "2i", 0.1998, 0.4583, 0.2276], ["C", "2i", 0.3267, 0.8972, 0.0284], ["C", "2i", 0.3322, 0.0539, 0.834], ["C", "2i", 0.3559, 0.3545, 0.3711], ["C", "2i", 0.408, 0.7572, 0.0987], ["C", "2i", 0.407, 0.921, 0.8972], ["C", "2i", 0.4199, 0.086, 0.6959], ["O", "2i", 0.0611, 0.8006, 0.4257], ["O", "2i", 0.1485, 0.6323, 0.9602], ["O", "2i", 0.1677, 0.7737, 0.7814], ["O", "2i", 0.201, 0.9387, 0.5702], ["O", "2i", 0.3086, 0.4718, 0.6948], ["O", "2i", 0.3573, 0.7472, 0.2199], ["O", "2i", 0.3513, 0.1984, 0.6355], ["O", "2i", 0.4215, 0.016, 0.3574], ["O", "2i", 0.4684, 0.348, 0.9687]], "relaxed_in": "r²SCAN+rVV10", "starting_structure": "a measured one from the Crystallography Open Database"}, "ground_state": {"method": "r²SCAN+rVV10", "program": "dft", "energy_above_hull_meV_per_atom": 154, "magnetic_order": "none"}, "notes_on_the_results": {"notes": ["Without the coupling, neither edge is a threefold level that lies clear of the other bands, so no split-off energy is given.", "The remaining notes are on the crystal's structure and ground state.", "Its volume ends 6% smaller than in the measured structure from which it began. The calculation leaves out thermal and zero-point expansion."]}, "run_times": {"this_property": ["r²SCAN single point, 2 runs (74 atoms): 10 s (18 k-points) and 29 s (60 k-points) on 16 vCPUs (AMD EPYC).", "r²SCAN single point with band energies, 2 runs (74 atoms, 18 k-points): 25 s (bands at 38 k-points) and 49 s (bands at 96 k-points) on 16 vCPUs (AMD EPYC).", "r²SCAN+SOC single point with band energies (74 atoms, 18 k-points, with a search for the band edges over many further k-points): 39 s on 16 vCPUs (AMD EPYC).", "Together these used 41 vCPU-minutes."]}}